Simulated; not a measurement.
{"formula": "CsPbI3", "space_group": "Pnma", "property": "relaxed structure and ground state", "method": {"name": "PBE+D3", "program": "dft", "in_general": "The crystal is relaxed with density functional theory in a plane-wave PAW code, using PBE+D3, with spin. That is PBE, a GGA functional, with the D3(BJ) correction for dispersion forces. DFT starts from a learned potential's guess (PET-MAD or PET-OMat) where that lies near the starting structure, and from the starting structure too where the guess goes far. A few collinear magnetic orders are tried wherever a moment survives, and the relaxation keeps the starting symmetry unless such an order lowers it. All this is at 0 K, for perfectly ordered crystals, without zero-point energy, spin–orbit coupling or a Hubbard U.", "caveats": ["Spin–orbit coupling, which is left out, may narrow this gap. In our tests on 186 insulators with lead, pooled over methods from PBE and r²SCAN to hybrids and G₀W₀, it took 0.3 eV off the gap in the median, and up to 1.4.", "Two forms have this group. This is the black perovskite, and the yellow form is calculated apart."]}, "values": {"volume_Å3_per_atom": 47.21, "density_g_per_cm3": 5.07, "formation_energy_eV_per_atom": -1.018, "band_gap_eV": 1.79, "least_direct_gap_eV": 1.79, "magnetic_order": "none"}, "structure": {"cell": {"a": 9.01, "b": 12.479, "c": 8.397}, "sites": [["Cs", "4c", 0.084, 0.25, 0.4685], ["Pb", "4a", 0, 0, 0], ["I", "4c", 0.4969, 0.25, 0.5834], ["I", "8d", 0.1916, 0.5401, 0.6832]], "relaxed_in": "PBE+D3", "starting_structure": "a measured one from the Crystallography Open Database", "before_relaxation": {"space_group": "Pnma", "cell": {"a": 8.864, "b": 12.484, "c": 8.578}, "sites": [["Cs", "4c", 0.0616, 0.25, 0.4799], ["Pb", "4a", 0, 0, 0], ["I", "4c", 0.497, 0.25, 0.5646], ["I", "8d", 0.1987, 0.5327, 0.6955]]}}, "measured": ["Measured at 295 K: a = 8.864 Å, b = 12.484 Å and c = 8.578 Å (Straus et al., Journal of the American Chemical Society, 2019; COD 4127359). The relaxed volume is 0.5% smaller. In the measured cell, the relaxed fractional coordinates put every atom within 0.23 Å of its measured place."], "notes_on_the_results": {"notes": ["Relaxed CsPbI₃: space group Pnma, 20 atoms in the primitive cell, 47.21 Å³ per atom, 5.07 g/cm³", "Neighbours: Cs has 9 I (8 at 3.83 to 4.16 and 1 at 4.70 Å) [1 more I at 5.38 Å]. Pb has 6 I (2 at 3.20, 2 at 3.21 and 2 at 3.22 Å) [PbI₆ octahedron]. I1 has 2 Pb at 3.20 Å (155° apart) and 3 Cs (2 at 3.84 and 1 at 4.70 Å). I2 has 2 Pb at 3.21 and 3.22 Å (147° apart) and 3 Cs (1 at 3.83, 1 at 4.08 and 1 at 4.16 Å).", "DFT ends in this structure both from the starting structure and from a learned potential's guess.", "Formation energy: −1.018 eV per atom, from bcc Cs (space group Im-3m), fcc Pb (space group Fm-3m) and solid I₂ (space group Cmce).", "Magnetism: no moments survive from a start with parallel spins.", "Band gap (PBE+D3): 1.79 eV, direct, at Γ. Spin–orbit coupling, which is left out, may narrow this gap. In our tests on 186 insulators with lead, pooled over methods from PBE and r²SCAN to hybrids and G₀W₀, it took 0.3 eV off the gap in the median, and up to 1.4."]}, "run_times": {"this_calculation": ["PBE+D3 single point, 2 runs (20 atoms, spin-polarised): 1.7 min (12 k-points) and 2.0 min (18 k-points) on 4 vCPUs (Intel Xeon).", "PBE+D3 relaxation, 2 runs (20 atoms, 5 steps): 70 s (8 k-points) and 85 s (12 k-points) on 4 vCPUs (Intel Xeon).", "PBE+D3 relaxation (20 atoms, 54 k-points, 3 steps): 30 s on 16 vCPUs (AMD EPYC).", "PBE+D3 single point with band energies (20 atoms, 18 k-points, bands at 47 k-points): 29 s on 16 vCPUs (Intel Xeon).", "PBE+D3 single point with band energies (20 atoms, 18 k-points, bands at 4 k-points): 38 s on 4 vCPUs (Intel Xeon).", "s-dftd3, D3 dispersion energies at several volumes (20 atoms): 1 s on 4 vCPUs (Intel Xeon).", "Together these used 43 vCPU-minutes."]}}